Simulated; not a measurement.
{"formula": "Na3Np2TcN6", "space_group": "C2/m", "property": "altermagnetism and spin splitting", "method": {"name": "r²SCAN", "program": "dft", "known_error": "Its classing of a given order agreed with a second analysis for all 137 antiferromagnets in our tests, so it is as sure as the calculated order and structure."}, "notes": ["These values belong to the calculated collinear order, which may well not be the real one, and another order would have others.", "The values leave out spin–orbit coupling.", "The remaining notes are on the crystal's structure and ground state.", "A partly filled 5f shell has several states in r²SCAN, and a calculation can end in one that is up to 0.1 eV per atom above the lowest, with another gap and another ranking of the magnetic orders.", "The moments on neptunium are the spins alone, without the orbital moment, which opposes the spin and is usually as large or larger. The real moments on neptunium, and their order, may be quite different, or they may vanish.", "r²SCAN puts the filled 5f levels of neptunium too high and the empty ones too low, so the real gap may be much wider than r²SCAN's.", "With spin–orbit coupling a gap in r²SCAN is usually too narrow, so it needn't be nearer the real one than the gap without.", "r²SCAN can choose the wrong magnetic order, or give one to a crystal that really has none."], "values": {"is_altermagnet": false, "largest_spin_moment_within_a_sphere_μB": 1.62}, "structure": {"cell": {"a": 5.666, "b": 10.048, "c": 5.889, "beta": 107.25}, "sites": [["Na", "2a", 0, 0, 0], ["Na", "4g", 0, 0.3425, 0], ["Np", "4h", 0, 0.1642, 0.5], ["Tc", "2d", 0, 0.5, 0.5], ["N", "4i", 0.2387, 0, 0.6933], ["N", "8j", 0.2344, 0.3388, 0.6888]], "relaxed_in": "r²SCAN", "starting_structure": "a calculated one from the Alexandria database"}, "ground_state": {"method": "r²SCAN", "program": "dft", "energy_above_hull_meV_per_atom": 72, "magnetic_order": "antiferromagnetic"}, "notes_on_the_results": {"notes": ["In the calculated order, spins are parallel out to 3.30 Å, and opposed in all of the Np–Np pairs at 3.32 Å and in all of the Np–Tc pairs at 3.37 Å. The real crystal's pattern can be another.", "It isn't an altermagnet, since a translation takes one spin's atoms to the other's, which makes the two spins' bands the same at every k-point. None of the orders that were searched is one."]}}